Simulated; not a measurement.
{"formula": "LiMnTeO6", "space_group": "P312", "property": "magnetic ground state among collinear orders", "method": {"name": "r²SCAN", "program": "dft", "known_error": "On oxides and halides that come out as metals without a U in our tests, it told rightly whether a magnet has a net moment or is an antiferromagnet in 25 of 44, and gave moments to 32 of 38 that have no magnetic order. Its competing phases and elements may have used any of our builds. Put on one zero, their energies agreed within 0.13 meV per atom in nine of ten, but about one magnetic run in fifty ended in another state."}, "notes": ["The moments are spins alone, and a site's is that within a sphere whose radius is about 0.4 of its atom's shortest bond.", "The values with spin–orbit coupling rest on a further run, with no atom moved and the spins started along c. All the others leave it out.", "The polarisation is averaged over about 0.1 eV.", "Without a U, r²SCAN can turn an insulating oxide or halide with moments into a metal.", "r²SCAN can give a metal moments that are too large, or that the real one lacks, and can choose the wrong order."], "caution": "Some of these results are doubtful; see the notes after them.", "structure": {"cell": {"a": 4.994, "c": 4.518}, "sites": [["Li", "1a", 0, 0, 0], ["Mn", "1d", "1/3", "2/3", 0.5], ["Te", "1f", "2/3", "1/3", 0.5], ["O", "6l", 0.0079, 0.3667, 0.7292]], "relaxed_in": "r²SCAN", "starting_structure": "a calculated one from the Open Quantum Materials Database"}, "values": {"magnetic_order": "ferromagnetic", "kind_of_order_is_decided_in_this_method": true, "net_moment_μB_per_formula_unit": 2.0, "magnetisation_T": 0.24, "site_moments_μB": {"Mn": 2.25, "O": -0.1}, "spin_polarisation_at_fermi_level_percent": 100, "whole_band_gap_of_the_insulating_spin_eV": 2.4, "with_spin_orbit": {"sizes_of_spin_moments_μB": {"Mn": 2.25}, "net_spin_moment_μB_per_formula_unit": 2.0}, "without_it_on_the_same_k_points": {"sizes_of_spin_moments_μB": {"Mn": 2.25}, "net_spin_moment_μB_per_formula_unit": 2.0}, "list_of_orders": [{"order": "parallel spins", "energy_meV_per_magnetic_atom": 0}, {"order": "spins opposed in none of the Mn–Mn pairs at 4.52 Å and 1/3 at 4.99 Å", "energy_meV_per_magnetic_atom": 33}, {"order": "spins opposed in none of the Mn–Mn pairs at 4.52 Å and 2/3 at 4.99 Å", "energy_meV_per_magnetic_atom": 79}, {"order": "spins opposed in half of the Mn–Mn pairs at 4.52 Å and 2/3 at 4.99 Å", "energy_meV_per_magnetic_atom": 85}, {"order": "spins opposed in all of the Mn–Mn pairs at 4.52 Å and none at 4.99 Å", "energy_meV_per_magnetic_atom": 85}]}, "ground_state": {"method": "r²SCAN", "program": "dft", "energy_above_hull_meV_per_atom": 135}, "notes_on_the_results": {"notes": ["By their coarse meshes of k-points, the list's energies can be several meV off.", "The crystal's relaxation began in space group C2 with 9 atoms in the primitive cell, and ended within 0.03 Å of the higher symmetry of space group P312.", "This is the lowest state found from 12 collinear starts. The list's distances and energies, per Mn, are from rougher runs with fewer k-points, on the structure relaxed from parallel spins. With the two compared states relaxed and with the full k-points, the best other state of short period (spins opposed in none of the pairs at 4.52 Å and 2/3 at 4.99 Å) lies 31 meV per Mn higher. An order that turns over less often, as with two layers up and two down, or unevenly, as with one spin in four, lies closer to parallel spins, at +21 meV per Mn with the full k-points, but isn't counted as the best other state. The list leaves out further states, from +95 up.", "The best other state, which lay at +79 meV per Mn in the rougher runs, has relaxed into a structure that differs from the ground state's by a strain of up to 3.0% and shifts of up to 0.07 Å. A start with parallel spins that is relaxed from there reaches no clearly lower form.", "It is a half-metal, with its gap in the minority spin."]}}